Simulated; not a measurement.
{"property": "binding energies and charge levels of a defect pair", "host": "monoclinic ZrO₂", "formula": "ZrO2", "space_group": "P2_1/c", "defect": "F on a site of O next to a vacancy of Zr", "symbol": "F_O–v_Zr", "method": "The defects' values and the gaps are calculated by DFT, and not measured. The main ones are the hybrid HSE06's, with PBE0's and r²SCAN's beside them where those were obtained. The program is the DFT code, a plane-wave PAW code, at 420 eV, with one mean-value k-point in each supercell. In every functional the cell is held at r²SCAN's lattice, and the host's sites and the distances between them are r²SCAN's. At each charge r²SCAN relaxed many starts in the small cell (sites, bonds made or broken, spins and random moves), and the best of those in the main cell. HSE06 then relaxed the best few at the charges that might be stable, with further starts where a carrier might settle on one atom. PBE0, whose gap is wider, relaxed HSE06's lowest states again. Charged cells have Kumagai and Oba's correction (Phys. Rev. B 89, 195205), by our own code, with the static permittivity. Band edges are the perfect crystal's in the same functional, a hybrid's from a coarse mesh plus r²SCAN's change to a fine one, and they aren't shifted to the measured gap. As a check of the size, r²SCAN's lowest structures were relaxed again in the large cell. There is no spin–orbit coupling, dispersion term or vibrational energy. Each run's spin is collinear and fixed. Open shells with no net spin were tried only on dangling bonds in a covalent crystal, or where some moments had turned over by themselves. Holes on separate anions were mostly tried only with parallel spins, so their net spin is undecided.", "known_error": "Against 60 measured levels of pairs, most of them in Si and none a deep one in an oxide, this method's HSE06 missed by 0.09 eV on average and by at most 0.42, so close levels or spins may be in the wrong order, and 14 of the 60 came out metastable or at or beyond a band's edge. Against 18 measured binding energies HSE06 missed by 0.21 eV on average and by at most 0.74, nearly always binding too strongly. Other functionals' values weren't checked against measurements. Levels in wide-gap oxides and nitrides are probably less sure, since they move with the share of exact exchange. The large cell moved about 95% of r²SCAN's levels and bindings by 0.09 eV or less, though it tends to move a layered host's further. Searching 61 defects again, with three times the random moves, found a lower state in HSE06 for 5 of them, by 0.2 to 0.5 eV, and at 7 of 183 stable charges.", "definitions": "The two parts are nearest neighbours of their kinds of site, and an interstitial lies beside its partner or on an atom beside it. A binding energy is the separate parts' energy less the pair's, so it's positive where they attract. At a fixed charge the parts share it in the cheapest way that their counted states allow, which may leave a hole (h⁺) or an electron (e⁻) to the crystal. At a given Fermi level each has its own stable charge, and electrons come and go at that level. A neutral defect is the lowest of its neutral state and its charged ones with their carriers given to the crystal, at the band's edge or self-trapped. Each charge has the lowest sites, shape and spin that were found for it, so a level may join states on unlike sites. Levels are thermodynamic. Stable charges, structures and unlabelled values are HSE06's. A level at or just beyond an edge is of a localised state, and may lie inside the real gap, above all where HSE06's is too narrow. Another functional's values are for the same charges, from its own valence band, and may lie outside its own gap. They're left out where no such state was obtained in it, or its lowest isn't counted. A state isn't counted if a carrier has over 30% of its weight spread on the far half of the atoms, so shallow, hydrogen-like levels are missing, and such a donor or acceptor shows as charged across the gap. Nor is one in which the host breaks down at an extreme charge, by joining its anions with more holes than the parts bring or by further atoms leaving their sites, though most that have a milder charge's shape do count, as do most pairs with v_O at +2. Such states weren't searched in full. A state's energy is its cell's less the perfect cell's, with its electrons exchanged at the valence band's top and no reservoir for its atoms. Its nearest atoms are in Å from its middle. An atom's moment is the spin in its share of the cell, which can be a neighbour's dangling bond's. A small v is a vacancy.", "notes_with_values_in_HSE06_unless_they_name_another_method": ["Some of these results are doubtful; see the notes after them."], "band_gap_eV": {"HSE06": 5.21, "PBE0": 5.97, "r2SCAN": 4.16}, "binding_energies": {"at_fixed_charge": [{"reaction": "F_O(+1) + v_Zr(0) → F_O–v_Zr(+1)", "binding_eV": {"HSE06": 0.4, "PBE0": 0.4, "r2SCAN": 0.41, "r2SCAN_in_the_large_cell": 0.43}}, {"reaction": "F_O(+1) + v_Zr(-1) → F_O–v_Zr(0)", "binding_eV": {"HSE06": 0.94, "PBE0": 0.94, "r2SCAN": 0.9, "r2SCAN_in_the_large_cell": 0.9}}, {"reaction": "F_O(+1) + v_Zr(-4) → F_O–v_Zr(-3)", "binding_eV": {"HSE06": 1.6, "PBE0": 1.61, "r2SCAN": 1.57, "r2SCAN_in_the_large_cell": 1.55}}], "by_fermi_level_in_HSE06": [{"fermi_level": "the host's own trapped hole's", "reaction": "F_O(+1) + v_Zr(0) → F_O–v_Zr(+1)", "binding_eV": {"HSE06": 0.4}}, {"fermi_level": "mid-gap", "reaction": "F_O(+1) + v_Zr(-4) → F_O–v_Zr(-3)", "binding_eV": {"HSE06": 1.6}}, {"fermi_level": "the conduction band's bottom", "reaction": "F_O(0) + v_Zr(-4) → F_O–v_Zr(-3) + e⁻", "binding_eV": {"HSE06": 1.47}}], "between_neutral_defects_in_HSE06": {"binding_eV": {"HSE06": 4.05}, "with_their_carriers_in_the_crystal": []}, "further_apart_in_r2SCAN": {"charge": -3, "about": "Some pairings beyond nearest neighbours, on the nearest pair's kinds of site, each relaxed once at its spin, with no search. A negative energy means that it's bound more strongly.", "pairings": [{"sites_apart_Å": 3.61, "energy_above_the_nearest_pair_eV": {"r2SCAN": 0.84}}, {"sites_apart_Å": 3.75, "energy_above_the_nearest_pair_eV": {"r2SCAN": 0.94}}, {"sites_apart_Å": 3.96, "energy_above_the_nearest_pair_eV": {"r2SCAN": 0.91}}, {"sites_apart_Å": 4.31, "energy_above_the_nearest_pair_eV": {"r2SCAN": 0.89}}, {"sites_apart_Å": 4.57, "energy_above_the_nearest_pair_eV": {"r2SCAN": 0.91}}, {"sites_apart_Å": 4.81, "energy_above_the_nearest_pair_eV": {"r2SCAN": 0.88}}, {"sites_apart_Å": 4.91, "energy_above_the_nearest_pair_eV": {"r2SCAN": 0.91}}, {"sites_apart_Å": 5.02, "energy_above_the_nearest_pair_eV": {"r2SCAN": 0.9}}]}}, "stable_charges_in_HSE06": [1, 0, -3], "charge_transition_levels": [{"transition": "(+1/0)", "above_valence_band_eV": {"HSE06": 1.42, "PBE0": 1.81, "r2SCAN": 0.64, "r2SCAN_in_the_large_cell": 0.64}, "below_conduction_band_in_HSE06_eV": 3.79}, {"transition": "(0/-3)", "above_valence_band_eV": {"HSE06": 1.8, "PBE0": 2.18, "r2SCAN": 1.03, "r2SCAN_in_the_large_cell": 1.03}, "below_conduction_band_in_HSE06_eV": 3.41}], "levels_of_metastable_charges_between": [{"transition": "(0/-1)", "above_valence_band_eV": {"HSE06": 1.84, "r2SCAN": 1.05}, "below_conduction_band_in_HSE06_eV": 3.37}, {"transition": "(-1/-2)", "above_valence_band_eV": {"HSE06": 1.96, "r2SCAN": 1.12}, "below_conduction_band_in_HSE06_eV": 3.25}, {"transition": "(-2/-3)", "above_valence_band_eV": {"HSE06": 1.6, "r2SCAN": 0.91}, "below_conduction_band_in_HSE06_eV": 3.61}], "parts_alone": {"F_O": {"stable_charges_in_HSE06": [1, 0], "charge_transition_levels": [{"transition": "(+1/0)", "above_valence_band_eV": {"HSE06": 5.07, "PBE0": 5.48}, "below_conduction_band_in_HSE06_eV": 0.14}]}, "v_Zr": {"stable_charges_in_HSE06": [0, -1, -4], "charge_transition_levels": [{"transition": "(0/-1)", "above_valence_band_eV": {"HSE06": 1.96, "PBE0": 2.34, "r2SCAN": 1.13, "r2SCAN_in_the_large_cell": 1.1}, "below_conduction_band_in_HSE06_eV": 3.24}, {"transition": "(-1/-4)", "above_valence_band_eV": {"HSE06": 2.02, "PBE0": 2.41, "r2SCAN": 1.25, "r2SCAN_in_the_large_cell": 1.24}, "below_conduction_band_in_HSE06_eV": 3.19}], "levels_of_metastable_charges_between": [{"transition": "(-1/-2)", "above_valence_band_eV": {"HSE06": 2.06, "PBE0": 2.45, "r2SCAN": 1.31, "r2SCAN_in_the_large_cell": 1.33}, "below_conduction_band_in_HSE06_eV": 3.15}, {"transition": "(-2/-3)", "above_valence_band_eV": {"HSE06": 2.27, "PBE0": 2.65, "r2SCAN": 1.39, "r2SCAN_in_the_large_cell": 1.36}, "below_conduction_band_in_HSE06_eV": 2.93}, {"transition": "(-3/-4)", "above_valence_band_eV": {"HSE06": 1.73, "PBE0": 2.12, "r2SCAN": 1.05, "r2SCAN_in_the_large_cell": 1.04}, "below_conduction_band_in_HSE06_eV": 3.48}]}}, "states": [{"method": "HSE06", "charge": 1, "stable_for_fermi_levels_eV": [0.0, 1.42], "net_spin_μB": 0, "structure": "One O lies between the sites, with 2 O at 1.40 to 1.42 Å and 1 Zr at 2.67 Å. One F lies on a 4-fold site of O, with 3 Zr at 2.19 to 2.32 Å and 5 O at 2.49 to 2.77 Å. A 7-fold site of Zr is empty, 1.04 Å from the O and 2.19 Å from the F. A 3-fold site of O is empty, 1.68 Å from the O and 2.97 Å from the F. The two empty sites are 2.07 Å apart. Those two atoms are 3.02 Å apart.", "energy_eV": {"HSE06": 3956.008}, "of_which_Kumagai_Oba_correction_eV": -0.188, "nearest_atoms": ["O -0.42 -0.94 -0.51", "F 1.17 0.98 1.20", "O -0.76 -2.01 0.33", "O -0.42 -1.41 -1.85", "Zr 2.77 2.04 0.15", "O -3.24 0.99 -1.30", "Zr 0.04 2.49 2.43", "Zr -2.04 -0.18 -2.49", "Zr -2.53 2.22 0.34", "Zr 2.33 -0.19 2.84", "O 2.22 -1.83 -1.38", "O 1.71 -1.71 1.57", "O 1.75 1.14 -1.49", "O 3.47 1.33 2.06", "O -1.61 1.27 1.97", "O 0.76 0.99 3.77", "O 1.58 3.59 1.44", "O -0.77 1.28 -3.04", "O -0.71 3.08 0.47", "O -3.11 -1.70 -1.19"], "next_state_found": {"method": "HSE06", "higher_by_eV": {"HSE06": 0.11}, "net_spin_μB": 0, "structure": "One O lies between the sites, with 2 O at 1.40 to 1.42 Å and 1 Zr at 2.70 Å. One F lies on a 4-fold site of O, with 3 Zr at 2.20 to 2.29 Å and 4 O at 2.52 to 2.83 Å. A 3-fold site of O is empty, 1.71 Å from the O and 4.22 Å from the F. A 7-fold site of Zr is empty, 1.02 Å from the O and 2.37 Å from the F. The two empty sites are 2.07 Å apart. Those two atoms are 2.85 Å apart."}}, {"method": "HSE06", "charge": 0, "stable_for_fermi_levels_eV": [1.42, 1.8], "net_spin_μB": 1, "structure": "One O lies between the sites, with 1 O at 1.30 Å and 2 Zr at 2.40 to 2.89 Å. One F lies on a 3-fold site of O, with 2 Zr at 2.10 to 2.16 Å and 2 O at 2.46 to 2.58 Å. A 7-fold site of Zr is empty, 1.90 Å from the O and 2.16 Å from the F. A 3-fold site of O is empty, 1.07 Å from the O and 2.89 Å from the F. The two empty sites are 2.05 Å apart. Those two atoms are 2.80 Å apart. Its largest moments, in μB, are 0.53 on O and 0.41 on O.", "energy_eV": {"HSE06": 3957.428}, "of_which_Kumagai_Oba_correction_eV": 0, "nearest_atoms": ["O 0.01 -1.07 0.36", "F 0.82 1.61 0.32", "O -0.02 -0.51 1.53", "Zr 1.94 3.19 -0.47", "Zr 1.60 0.99 2.24", "Zr 2.03 -2.17 -0.35", "Zr -0.69 -1.72 -2.72", "O -1.77 2.12 -1.53", "O 1.08 -2.67 -2.15", "O -2.14 -0.69 -1.74", "O -2.72 -0.77 1.20", "O 3.05 2.08 1.25", "O -2.26 2.17 1.31", "O 0.74 -3.62 0.33", "O 2.62 -0.61 0.99", "O 0.25 2.30 2.91", "O 0.58 -0.19 -3.28", "O 1.16 2.44 -2.30", "O 0.20 4.20 -0.70", "Zr -1.59 -1.76 2.67", "O -1.65 -3.25 -1.39", "O 2.99 -0.57 -1.62"], "next_state_found": {"method": "HSE06", "higher_by_eV": {"HSE06": 0.19}, "net_spin_μB": 1, "structure": "One O lies between the sites, with 1 O at 1.30 Å and 1 Zr at 2.80 Å. One F lies on a 3-fold site of O, with 2 Zr at 2.06 to 2.12 Å and 2 O at 2.51 to 2.63 Å. A 7-fold site of Zr is empty, 1.41 Å from the O and 2.34 Å from the F. A 3-fold site of O is empty, 1.27 Å from the O and 2.72 Å from the F. The two empty sites are 2.07 Å apart. Those two atoms are 2.51 Å apart. Its largest moments, in μB, are 0.62 on O and 0.35 on O."}}, {"method": "HSE06", "charge": -1, "stable_for_fermi_levels_eV": null, "net_spin_μB": 0, "structure": "One O lies between the sites, with 1 O at 1.43 Å and 2 Zr at 2.27 to 2.35 Å. One F lies on a 3-fold site of O, with 2 Zr at 2.08 to 2.18 Å and 2 O at 2.45 to 2.57 Å. A 7-fold site of Zr is empty, 2.18 Å from the O and 2.17 Å from the F. A 3-fold site of O is empty, 1.43 Å from the O and 2.87 Å from the F. The two empty sites are 2.05 Å apart. Those two atoms are 3.06 Å apart.", "energy_eV": {"HSE06": 3959.27}, "of_which_Kumagai_Oba_correction_eV": 0.332}, {"method": "HSE06", "charge": -2, "stable_for_fermi_levels_eV": null, "net_spin_μB": 1, "structure": "One F lies on a 3-fold site of O, with 2 Zr at 2.08 to 2.18 Å and 2 O at 2.50 to 2.69 Å. A 7-fold site of Zr is empty, 2.12 Å from the F. Its largest moments, in μB, are 0.79 on O and 0.20 on O.", "energy_eV": {"HSE06": 3961.229}, "of_which_Kumagai_Oba_correction_eV": 0.835}, {"method": "HSE06", "charge": -3, "stable_for_fermi_levels_eV": [1.8, 5.21], "net_spin_μB": 0, "structure": "One F lies on a 3-fold site of O, with 2 Zr at 2.07 to 2.17 Å and 1 O at 2.50 Å. A 7-fold site of Zr is empty, 2.13 Å from the F.", "energy_eV": {"HSE06": 3962.828}, "of_which_Kumagai_Oba_correction_eV": 1.477, "nearest_atoms": ["F -0.61 -0.79 0.37", "Zr -2.36 -1.87 0.06", "Zr 0.23 -1.37 2.28", "O -1.24 1.95 -0.69", "O -0.18 0.03 -2.44", "O 1.39 2.41 1.20", "O 2.39 -0.46 -1.51", "O 1.83 -0.40 1.43", "O 1.88 2.50 -1.67", "O -1.53 -2.50 1.94", "O -1.12 -3.32 -0.67", "O -1.01 0.11 2.98", "O 1.26 -2.95 1.03", "O -2.99 -0.36 -1.33", "O -3.39 -0.27 1.29"], "next_state_found": {"method": "HSE06", "higher_by_eV": {"HSE06": 0.2}, "net_spin_μB": 0, "structure": "One F lies on a 3-fold site of O, with 2 Zr at 2.09 to 2.11 Å and 1 O at 2.64 Å. A 7-fold site of Zr is empty, 2.31 Å from the F."}}, {"method": "HSE06", "charge": -4, "stable_for_fermi_levels_eV": null, "net_spin_μB": 1, "structure": "One Zr lies between the sites, with 6 O at 1.94 to 2.46 Å. One F lies on a 3-fold site of O, with 2 Zr at 2.08 to 2.18 Å and 1 O at 2.47 Å. A 7-fold site of Zr is empty, 1.51 Å from the Zr and 4.61 Å from the F. A 7-fold site of Zr is empty, 2.60 Å from the Zr and 2.15 Å from the F. The two empty sites are 3.44 Å apart. Those two atoms are 3.74 Å apart. Its largest moments, in μB, are 0.34 on Zr and 0.27 on Zr.", "energy_eV": {"HSE06": 3969.363}, "of_which_Kumagai_Oba_correction_eV": 2.164}, {"method": "HSE06", "charge": -5, "stable_for_fermi_levels_eV": null, "net_spin_μB": 0, "structure": "One Zr lies between the sites, with 6 O at 1.95 to 2.55 Å. One F lies on a 3-fold site of O, with 2 Zr at 2.10 to 2.18 Å and 1 O at 2.47 Å. A 7-fold site of Zr is empty, 1.46 Å from the Zr and 4.60 Å from the F. A 7-fold site of Zr is empty, 2.69 Å from the Zr and 2.14 Å from the F. The two empty sites are 3.44 Å apart. Those two atoms are 3.77 Å apart.", "energy_eV": {"HSE06": 3974.865}, "of_which_Kumagai_Oba_correction_eV": 3.015}], "search": {"charges_tried": [-5, -4, -3, -2, -1, 0, 1, 2, 3], "r2SCAN_relaxations_in_the_small_cell": 557, "r2SCAN_relaxations_in_the_main_cell": 69, "HSE06_relaxations": 56}, "host_crystal": {"lattice": "relaxed in r²SCAN", "primitive_cell_Å": ["5.1540 0.0000 -0.0098", "0.0000 5.2256 0.0000", "-0.8618 0.0000 5.2606"], "atoms_Å": ["Zr 0.9036 0.2201 1.5249", "Zr 3.3885 5.0055 3.7259", "Zr 3.8195 2.8328 1.0956", "Zr 0.4727 2.3927 4.1552", "O -0.1904 3.8812 2.7459", "O 4.4826 1.3444 2.5049", "O 4.0516 1.2684 5.1352", "O 0.2405 3.9572 0.1156", "O 1.6574 0.8734 3.4432", "O 2.6348 4.3522 1.8076", "O 2.2039 3.4861 4.4379", "O 2.0883 1.7394 0.8129"], "static_permittivity_in_r2SCAN_xx_yy_zz": [22.5, 21.0, 16.8], "supercells": {"small": {"atoms": 72, "nearest_image_Å": 9.6}, "main": {"atoms": 144, "nearest_image_Å": 12.5, "matrix": [[-1, -2, -1], [1, -2, 1], [-2, 1, 1]], "k_point": [0.23, -0.23, 0.208]}, "large": {"atoms": 288, "nearest_image_Å": 16}}}, "notes_on_the_results": {"notes_with_values_in_HSE06_unless_they_name_another_method": ["F_O–v_Zr(+1) has more of the host's atoms off their sites than at -3, so its further carriers may be held by the rearranged host as much as by the defect.", "F_O–v_Zr(0) has more of the host's atoms off their sites than at -3, so its further carriers may be held by the rearranged host as much as by the defect.", "In HSE06, for Fermi levels from 0.00 to 0.81 eV, the atoms of F_O–v_Zr are lowest at the charge +2, by up to 0.81 eV, with an atom on or near another's site. That is taken as another defect and isn't counted, so the charges that are given as stable there are only metastable. There: One O lies 0.85 Å from a 7-fold site of Zr, with 2 O at 1.28 to 1.37 Å. One F lies on a 4-fold site of O, with 3 Zr at 2.20 to 2.32 Å and 5 O at 2.49 to 2.77 Å. A 3-fold site of O is empty, 1.89 Å from the O and 2.96 Å from the F. Those two atoms are 2.91 Å apart. Its largest moments, in μB, are 0.43 on O, 0.42 on O and 0.10 on O.", "F_O–v_Zr(+2) has a state in which atoms of the host have joined or left their sites to take the further holes, which isn't counted. It would lie under the less positive charges for a Fermi level below 0.46 eV.", "v_Zr(0) has more of the host's atoms off their sites than at -4, so its further carriers may be held by the rearranged host as much as by the defect.", "v_Zr(-1) has more of the host's atoms off their sites than at -4, so its further carriers may be held by the rearranged host as much as by the defect.", "In r²SCAN, at some Fermi levels, the atoms of v_Zr are lower as another defect of charge +1, which isn't counted. There: One O lies 0.83 Å from a 7-fold site of Zr, with 2 O at 1.31 to 1.40 Å. A 3-fold site of O is empty, 1.84 Å from the O. Its largest moments, in μB, are 0.40 on O, 0.39 on O and 0.10 on O.", "v_Zr(+1) has a state in which atoms of the host have joined or left their sites to take the further holes, which isn't counted. It would lie under the less positive charges for a Fermi level below 0.80 eV.", "v_Zr(+2) has a state in which atoms of the host have joined or left their sites to take the further holes, which isn't counted. It would lie under the less positive charges for a Fermi level below 0.60 eV.", "In HSE06 the host traps a hole by itself, 0.17 eV from the band's edge, so a further one that a defect holds no more than 0.05 eV deeper isn't counted."]}, "run_times": ["search of many r²SCAN relaxations, four at a time, in the small cell, 15 runs (71 to 72 atoms): 713 to 3,264 s each on 16 vCPUs (AMD EPYC).", "r²SCAN relaxation, in the main cell, 78 runs: 39 to 479 s each on 8 vCPUs (AMD EPYC, Intel Xeon).", "HSE06 band edges, in the primitive cell (12 atoms): 15 s on 32 vCPUs (AMD EPYC).", "r²SCAN band edges, in the primitive cell, 2 runs (12 atoms): 4 to 33 s each on 32 vCPUs (AMD EPYC).", "HSE06 relaxation, in the main cell, 57 runs: 6 to 29 s each on one H100.", "r²SCAN relaxation, in the large cell, 5 runs: 4 to 13 s each on one H100.", "PBE0 relaxation, in the main cell, 5 runs: 5 to 19 s each on one H100.", "PBE0 band edges, in the primitive cell (12 atoms): 13 s on 32 vCPUs (AMD EPYC)."]}